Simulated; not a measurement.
{"formula": "TlRhVCl6", "space_group": "P312", "property": "refractive index and optical absorption", "method": {"name": "r²SCAN+U+rVV10 by independent particles, moved to HSE06's gap, without excitons, local fields, phonons or spin–orbit coupling", "program": "dft", "known_error": "We have no test on magnets, and in our tests on 54 other crystals with direct gaps over 1.2 eV, it missed the refractive index measured below the gap by 3% on average."}, "notes": ["In a magnet one shift for all transitions is crude, and those within an ion's own shell, which colour many such crystals, are missing. If p, d or f levels of Tl form a band edge, spin–orbit coupling mixes them, which can brighten a weak or forbidden transition, though not one that parity forbids.", "HSE06 can hold up moments and open a false gap in a compound that is really a metal, as many with one d electron or a mixed valence are.", "The onsets share the error of HSE06's gap. In our tests on 44 magnetic insulators of 3d metals, HSE06 missed the measured gap, mostly an edge of absorption, by 0.7 eV on average, and was usually too wide.", "Coordinates of k are in the reciprocal axes of the conventional cell.", "The remaining notes are on the crystal's structure and ground state.", "In our tests on five chlorides and bromides, the gap in r²SCAN with a U was up to 1.5 eV too narrow.", "r²SCAN+U+rVV10 can choose the wrong magnetic order, or give one to a crystal that really has none."], "caution": "The crystal's structure or ground state is in some doubt; see the notes after the results.", "structure": {"cell": {"a": 6.221, "c": 7.081}, "sites": [["Tl", "1a", 0, 0, 0], ["Rh", "1d", "1/3", "2/3", 0.5], ["V", "1f", "2/3", "1/3", 0.5], ["Cl", "6l", 0.0147, 0.3671, 0.3084]], "relaxed_in": "r²SCAN+U+rVV10 (U = 1 eV on V)", "starting_structure": "a calculated one from the Alexandria database"}, "values": {"refractive_index_at_long_wavelengths": 2.09, "electronic_permittivity": 4.39, "refractive_index_at_589_nm": 1.97, "refractive_index_at_589_nm_by_polarisation": {"across c": 2.08, "along c": 1.82}, "birefringence_at_long_wavelengths": 0.047, "birefringence_at_589_nm": 0.265, "abbe_number": null, "onset_of_direct_absorption_at_1_per_μm_eV": 1.85, "onset_above_band_gap_eV": 0.18, "onset_of_direct_absorption_at_10_per_μm_eV": 1.92, "direct_absorption_at_589_nm_per_μm": 15, "efficiency_of_an_ideal_solar_cell_0.5_μm_thick_by_direct_absorption_percent": 16.5}, "ground_state": {"method": "r²SCAN+U+rVV10", "program": "dft", "energy_above_hull_meV_per_atom": 43, "magnetic_order": "ferromagnetic", "kind_of_order_is_decided_in_this_method": false}, "notes_on_the_results": {"notes": ["Every transition is moved up by 0.87 eV, which makes the least direct gap 1.82 eV, as in HSE06. The band gap in HSE06 is 1.67 eV, and without phonons nothing is absorbed between the two.", "The transition across r²SCAN+U+rVV10's least direct gap, at a point near k = (0.33, 0.33, 0.34), is forbidden or nearly so: its Kane energy 2|p|²/m is under 0.01 eV. No transition at that point up to 3.0 eV higher has a mean Kane energy of 1 eV.", "Up to 9 eV, the mean ε₂, smoothed by 0.1 eV, has 5 peaks, of which the lowest in energy and the most prominent are 2.9 at 2.0 eV, 1.5 at 3.2 eV, 3.4 at 4.5 eV and 4.9 at 6.7 eV.", "Light of 589 nm lies above the direct gap, so the index there is the real part of a complex one, which we haven't tested and which can change fast with the wavelength. The mean index doesn't rise from 656 nm to 486, where it is 2.79 and 1.97, so it has no Abbe number.", "Sunlight (AM1.5G) offers 23.4 mA/cm² above the band gap of 1.67 eV, of which a film 500 nm thick on a mirror, with no reflection at its front, absorbs 13.2 by direct transitions. With only the radiative loss of a perfect absorber with that gap, a film's efficiency would be 16.5%.", "The remaining notes are on the crystal's structure and ground state.", "The magnetic order is undecided, since the lowest states are too close to rank with confidence.", "The gap depends on the order: in r²SCAN+U+rVV10 and on the same k-points, another state, with opposed spins and no net moment, has a gap that is 0.10 eV wider."]}, "run_times": {"this_property": ["HSE06 single point with band energies (9 atoms, 48 k-points, bands at 6 k-points, spin-polarised): 2.0 min on 16 vCPUs (Intel Xeon).", "r²SCAN+U+rVV10 single point with independent-particle optics (9 atoms, 192 k-points, 98 bands, k·p interpolation between the k-points, spin-polarised): 2.3 min on 4 vCPUs (Intel Xeon).", "r²SCAN+U+rVV10 single point with independent-particle optics (9 atoms, 192 k-points, 1 k-point for the optics, 25 empty bands, spin-polarised): 2.4 min on 4 vCPUs (Intel Xeon).", "Together these used 51 vCPU-minutes."]}}